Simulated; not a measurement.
{"formula": "KCaI3", "space_group": "Cmcm", "property": "effective masses", "method": {"name": "r²SCAN+rVV10 without spin–orbit coupling or phonons, as the bare bands' conductivity masses, averaged over each edge's carriers at 300 K", "program": "The DFT code and BoltzTraP2 26.3.1", "known_error": "In our tests against HSE06 with spin–orbit coupling, r²SCAN's mean masses were 8% off for the electrons of 12 semiconductors and 13% off for the holes of nine, which were mostly too light."}, "notes": ["A carrier's mass is the harmonic mean over directions.", "The distance to the next band is the least at one k-point, among the states within 0.1 eV of the edge.", "Spin–orbit coupling on its heavy atoms can change the masses markedly.", "Coordinates of k are in the reciprocal axes of the conventional cell.", "The remaining notes are on the crystal's structure and ground state.", "The gap of a halide in r²SCAN+rVV10 is typically 25 to 35% too narrow, by our tests.", "With spin–orbit coupling a gap in r²SCAN+rVV10 is usually too narrow, so it needn't be nearer the real one than the gap without."], "structure": {"cell": {"a": 4.537, "b": 14.973, "c": 11.579}, "sites": [["K", "4c", 0, 0.2508, 0.25], ["Ca", "4a", 0, 0, 0], ["I", "4c", 0, 0.9272, 0.25], ["I", "8f", 0, 0.362, 0.5574]], "relaxed_in": "r²SCAN+rVV10", "starting_structure": "a calculated one from the Materials Project"}, "values": {"electron_mass_mₑ": 0.68, "electron_masses_by_direction_mₑ": {"along a": 0.37, "along b": 0.85, "along c": 1.8}, "electron_density_of_states_mass_mₑ": 0.8, "effective_density_of_conduction_states_at_300_K_per_cm3": 1.8e+19, "conduction_bottom_at": "zone-boundary point k = (0, 1, 0)", "distance_to_the_next_conduction_band_eV": 0.11, "hole_mass_mₑ": 1.7, "hole_masses_by_direction_mₑ": {"along c": 1.5, "along b": 1.7, "along a": 1.9}, "hole_density_of_states_mass_mₑ": 1.7, "effective_density_of_valence_states_at_300_K_per_cm3": 5.4e+19, "valence_top_at": "Γ", "distance_to_the_next_valence_band_eV": 0.0}, "ground_state": {"method": "r²SCAN+rVV10", "program": "dft", "energy_above_hull_meV_per_atom": 0, "magnetic_order": "none"}, "run_times": {"this_property": ["r²SCAN+rVV10 single point with band energies (10 atoms, 24 k-points, bands at 34 k-points): 37 s on 4 vCPUs (Intel Xeon).", "r²SCAN+rVV10 single point with band energies, 5 runs (10 atoms, 24 k-points): from 12 s (bands at 144 k-points) to 39 s (bands at 185 k-points) on 16 vCPUs, summing to 1.8 min.", "BoltzTraP2, band interpolation and Boltzmann transport (10 atoms, 7 bands, 576 irreducible k-points): 12 s on 4 vCPUs (AMD EPYC).", "Together these used 32 vCPU-minutes."]}}